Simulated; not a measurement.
{"material": "amorphous SiO₂/largely crystalline HfO₂ with an oxide layer of 50% Ba and 50% Tl", "family": "dipole layers between amorphous silica and largely crystalline hafnia", "design": {"dopant": "Tl", "codopant": "Ba", "share": 50}, "added_cations_1e14_per_cm2": {"Ba": 3.63, "Tl": 3.63}, "method": "Learned potentials made this structure. NEP89 quenched the two films, and PET-MAD relaxed them, and then, with every mass set to 25 u, melted the middle of the stack at 5000 K, held it at 3200 K for 4.5 ps, cooled it to 1400 K in 9 ps and then to 100 K, and relaxed it. r²SCAN at 500 eV (PAW, Γ point, dipole correction) then relaxed it for up to 12 steps, towards 0.12 eV/Å. Atoms tagged 0 stayed where the potentials put them, and those tagged 2 moved as one body. The undoped stacks' and crystalline oxides' values were calculated beforehand in the DFT code, with the same PAW files. A threshold shift is the vacuum step of a blank, which is the same stack with a layer of HfO₂, less this stack's.", "check_against_measurements": "This method missed its check: for six elements, differences between mean shifts were 0.32 V off, where 0.25 was allowed and predicting no change gives 0.44. That supports a large change's direction, and not its size. The other quantities are unchecked. No measured shift was compared for Ba. No measured shift was compared for Tl.", "limits": "There is no silicon channel, gate metal or fixed charge, and the layer was put at the interface by hand. The potentials have no explicit long-range electrostatics. PET-MAD's energies favour large dipoles more than r²SCAN's do, so it probably exaggerates differences between layers. The slab's free faces can set its gap. The melt's height is fixed by an assumed volume for each oxide, which the added thickness mostly repeats.", "note": "This is one small glass. Its step scatters from glass to glass by 0.6 to 1.2 V, depending on the layer, so only the mean of many is a prediction. A state's shares are as the DFT code divides it among the atoms, and another division would give other shares.", "zero_of_the_shifts": "The blank only adds HfO₂ to HfO₂, which should shift nothing, yet its vacuum step lies 0.26 ± 0.05 V from that of the stack with no layer, for an unknown cause. So the zero of these shifts is unsure by about that much, and those from the blank were mostly more negative than the measured ones.", "threshold_shift_of_all_cells_V": {"mean": -1.198, "standard_error": 0.087, "cells": 123, "mean_from_the_stack_with_no_layer": -0.944}, "r2SCAN": {"vacuum_step_hafnia_less_silica_eV": -0.973, "slab_gap_eV": 3.166, "highest_filled_state_shares": {"O": 0.81, "Si": 0.0, "Hf": 0.03, "Ba": 0.01, "Tl": 0.15}, "lowest_empty_state_shares": {"O": 0.33, "Si": 0.0, "Hf": 0.08, "Ba": 0.07, "Tl": 0.51}, "threshold_shift_V": -0.62, "largest_force_left_eV_per_angstrom": 0.556, "dopants": {"Ba": {"effective_coordination_number": 4.96, "oxygen_bond_angstrom": 2.664, "share_of_its_oxygens_on_Si": 0.47, "share_of_its_oxygens_on_Hf": 0.53}, "Tl": {"effective_coordination_number": 2.92, "oxygen_bond_angstrom": 2.509, "share_of_its_oxygens_on_Si": 0.09, "share_of_its_oxygens_on_Hf": 0.91}}, "Si_O_Si_bridges": 46, "oxygens_on_one_Si": 4, "O_O_bonds": 0}, "structure_from_the_learned_potentials": {"cell_angstrom": [10.5, 10.5, 29.0], "elements": "O O O Si O Si O Si O O O Si Si O Si O Si O O Si O O O Si Si O O O Si Si O Si O Si O Si O Si O Si O O Si O Si O O O O Si O O O O O O O O O O Si O Si O Si O O O O O Si O O O O O Hf O Hf Hf Hf Hf O O O O Hf O O Hf O O Hf O O Hf O O Hf O O O Hf O O O O Hf O Hf Hf O O O Hf O Hf O Hf O Hf O O Hf O O O O O O O O O O Hf Hf O Hf O Hf O O Hf O O O Ba O Ba Tl Tl Tl Tl O O Ba Ba O", "tags": "00010110010111000001011011011100011010101001101101001010110000110101000111112111221121212222221222112111212122122211121211122221211211212212211211111111111111", "positions_angstrom": [[5.747, 2.725, 7.433], [1.735, 3.892, 5.464], [0.318, 4.396, 7.611], [6.288, 3.067, 8.924], [6.294, 5.914, 7.293], [5.097, 4.08, 11.408], [1.761, 4.064, 9.932], [0.259, 4.372, 5.984], [9.318, 0.576, 5.203], [9.262, 3.778, 12.561], [5.131, 6.697, 5.197], [9.594, 9.766, 10.536], [0.649, 4.938, 9.101], [1.739, 2.811, 12.409], [8.843, 1.992, 5.863], [10.344, 5.91, 5.58], [7.461, 5.685, 8.395], [9.013, 8.357, 5.843], [1.593, 8.544, 7.567], [6.545, 9.135, 10.775], [6.5, 4.325, 5.242], [5.538, 8.849, 9.571], [9.716, 9.84, 12.157], [5.953, 2.95, 5.844], [1.427, 8.05, 9.097], [6.543, 7.86, 11.83], [3.918, 0.04, 8.43], [9.808, 4.868, 10.025], [9.741, 4.944, 11.664], [4.15, 8.936, 8.775], [9.634, 3.344, 5.373], [9.035, 6.769, 6.045], [1.346, 0.962, 8.235], [2.017, 4.113, 11.562], [5.579, 2.632, 12.066], [6.416, 5.857, 5.664], [0.239, 8.734, 9.983], [2.049, 9.017, 6.084], [6.781, 1.831, 9.878], [10.226, 0.905, 8.266], [7.178, 6.454, 9.773], [4.352, 7.884, 7.536], [3.193, 3.701, 6.192], [1.197, 6.464, 9.053], [7.177, 6.401, 11.387], [0.735, 9.336, 5.227], [2.899, 8.435, 9.718], [6.168, 5.227, 11.889], [9.304, 1.963, 7.432], [6.604, 1.478, 11.475], [8.743, 6.346, 7.617], [9.842, 10.011, 7.539], [0.886, 5.309, 12.08], [4.4, 3.028, 5.279], [8.055, 9.317, 10.224], [3.531, 5.275, 6.673], [5.152, 3.856, 9.795], [3.599, 4.56, 11.806], [7.236, 1.981, 5.528], [2.794, 10.474, 6.192], [9.833, 9.723, 5.939], [7.792, 6.409, 5.089], [8.772, 0.194, 13.281], [7.943, 1.3, 12.345], [3.943, 6.858, 6.3], [9.814, 0.718, 9.824], [7.516, 4.09, 8.712], [8.719, 6.273, 11.931], [2.828, 7.73, 5.486], [3.059, 2.506, 7.315], [2.815, 0.906, 7.544], [5.95, 10.452, 11.564], [6.026, 9.692, 16.677], [5.942, 3.011, 20.293], [3.586, 2.1, 17.905], [0.907, 9.53, 17.593], [0.544, 5.646, 23.48], [0.631, 6.997, 18.191], [9.553, 5.63, 17.489], [0.471, 2.226, 19.533], [2.295, 8.311, 22.376], [7.543, 5.647, 23.48], [0.664, 1.808, 17.584], [1.79, 0.519, 19.837], [7.544, 6.899, 21.897], [2.692, 5.516, 19.726], [9.293, 8.31, 22.379], [5.539, 0.374, 19.848], [7.542, 4.175, 22.093], [5.79, 3.06, 22.382], [0.542, 9.426, 22.093], [9.292, 4.499, 23.908], [7.545, 0.395, 23.486], [7.541, 1.649, 21.905], [9.665, 0.44, 19.685], [0.543, 0.394, 23.487], [5.798, 9.748, 23.908], [2.293, 4.497, 23.91], [4.441, 6.43, 19.834], [1.993, 8.086, 20.244], [7.546, 9.428, 22.089], [8.186, 7.175, 17.639], [7.764, 7.349, 19.609], [7.954, 4.386, 17.464], [5.788, 1.691, 23.859], [3.563, 10.133, 18.402], [2.291, 6.939, 23.848], [0.795, 6.088, 19.934], [5.793, 6.942, 23.85], [4.042, 5.647, 23.478], [7.53, 3.882, 19.382], [4.04, 4.174, 22.09], [9.291, 9.746, 23.911], [9.295, 1.689, 23.859], [2.296, 0.7, 16.994], [8.982, 5.666, 19.718], [5.39, 9.334, 18.474], [2.29, 1.687, 23.861], [0.573, 9.437, 19.58], [5.79, 4.501, 23.904], [3.705, 1.337, 19.748], [5.747, 8.029, 20.225], [7.756, 9.754, 14.098], [2.291, 3.057, 22.385], [0.543, 6.898, 21.895], [4.043, 6.9, 21.895], [2.296, 9.745, 23.906], [6.223, 5.636, 19.352], [9.296, 6.94, 23.852], [9.504, 8.204, 20.292], [7.576, 1.954, 18.419], [0.543, 1.647, 21.903], [2.296, 2.873, 20.291], [2.146, 6.912, 15.677], [9.291, 3.059, 22.384], [2.384, 8.053, 17.157], [4.04, 1.648, 21.903], [5.796, 8.311, 22.376], [9.979, 5.55, 15.612], [4.045, 0.394, 23.486], [4.048, 9.427, 22.092], [9.152, 2.955, 20.303], [7.594, 0.79, 19.934], [0.543, 4.174, 22.093], [0.412, 4.368, 18.688], [2.552, 1.694, 15.292], [0.184, 3.187, 14.576], [7.485, 9.44, 19.011], [8.579, 10.478, 16.688], [2.171, 0.593, 13.105], [4.747, 2.603, 15.69], [6.407, 5.899, 16.432], [2.473, 4.375, 17.385], [9.815, 0.825, 14.323], [4.2, 7.482, 18.116], [5.282, 9.123, 14.444], [0.358, 7.268, 14.049], [2.954, 9.51, 15.925]]}, "structure_after_r2SCAN": {"cell_angstrom": [10.5, 10.5, 29.0], "elements": "O O O Si O Si O Si O O O Si Si O Si O Si O O Si O O O Si Si O O O Si Si O Si O Si O Si O Si O Si O O Si O Si O O O O Si O O O O O O O O O O Si O Si O Si O O O O O Si O O O O O Hf O Hf Hf Hf Hf O O O O Hf O O Hf O O Hf O O Hf O O Hf O O O Hf O O O O Hf O Hf Hf O O O Hf O Hf O Hf O Hf O O Hf O O O O O O O O O O Hf Hf O Hf O Hf O O Hf O O O Ba O Ba Tl Tl Tl Tl O O Ba Ba O", "tags": "00010110010111000001011011011100011010101001101101001010110000110101000111112111221121212222221222112111212122122211121211122221211211212212211211111111111111", "positions_angstrom": [[5.747, 2.725, 7.433], [1.735, 3.892, 5.464], [0.318, 4.396, 7.611], [6.284, 3.074, 8.919], [6.294, 5.914, 7.293], [5.082, 4.089, 11.387], [1.789, 4.124, 9.847], [0.259, 4.372, 5.984], [9.318, 0.576, 5.203], [9.188, 3.796, 12.465], [5.131, 6.697, 5.197], [9.602, 9.793, 10.508], [0.636, 4.97, 9.079], [1.653, 2.834, 12.249], [8.843, 1.992, 5.863], [10.344, 5.91, 5.58], [7.461, 5.685, 8.395], [9.013, 8.357, 5.843], [1.593, 8.544, 7.567], [6.552, 9.145, 10.757], [6.5, 4.325, 5.242], [5.547, 8.848, 9.554], [9.809, 9.896, 12.102], [5.953, 2.95, 5.844], [1.431, 8.065, 9.094], [6.532, 7.874, 11.804], [3.918, 0.04, 8.43], [9.785, 4.903, 9.97], [9.713, 4.966, 11.61], [4.155, 8.938, 8.775], [9.634, 3.344, 5.373], [9.035, 6.769, 6.045], [1.346, 0.962, 8.235], [2.0, 4.154, 11.479], [5.572, 2.638, 12.029], [6.416, 5.857, 5.664], [0.237, 8.743, 9.969], [2.049, 9.017, 6.084], [6.764, 1.82, 9.835], [10.226, 0.905, 8.266], [7.158, 6.471, 9.751], [4.352, 7.884, 7.536], [3.193, 3.701, 6.192], [1.168, 6.496, 9.019], [7.163, 6.415, 11.366], [0.735, 9.336, 5.227], [2.903, 8.429, 9.716], [6.15, 5.242, 11.855], [9.304, 1.963, 7.432], [6.599, 1.495, 11.432], [8.743, 6.346, 7.617], [9.842, 10.011, 7.539], [0.858, 5.337, 11.977], [4.4, 3.028, 5.279], [8.066, 9.328, 10.218], [3.531, 5.275, 6.673], [5.146, 3.864, 9.772], [3.585, 4.574, 11.76], [7.236, 1.981, 5.528], [2.794, 10.474, 6.192], [9.833, 9.723, 5.939], [7.792, 6.409, 5.089], [8.838, 0.257, 13.189], [7.951, 1.311, 12.262], [3.943, 6.858, 6.3], [9.8, 0.74, 9.803], [7.516, 4.09, 8.712], [8.711, 6.31, 11.88], [2.828, 7.73, 5.486], [3.059, 2.506, 7.315], [2.815, 0.906, 7.544], [5.943, 10.466, 11.526], [6.184, 10.42, 16.396], [5.993, 3.591, 19.864], [3.912, 2.702, 17.502], [1.159, 10.087, 17.214], [0.703, 6.204, 23.055], [0.781, 7.535, 17.747], [9.746, 6.113, 17.087], [0.655, 2.808, 19.112], [2.454, 8.869, 21.95], [7.702, 6.205, 23.055], [0.92, 2.419, 17.176], [1.978, 1.124, 19.428], [7.704, 7.457, 21.471], [2.852, 6.088, 19.313], [9.452, 8.868, 21.953], [5.767, 0.909, 19.564], [7.701, 4.733, 21.667], [5.95, 3.618, 21.957], [0.702, 9.984, 21.667], [9.451, 5.057, 23.482], [7.704, 0.953, 23.061], [7.7, 2.207, 21.479], [9.856, 0.989, 19.175], [0.703, 0.952, 23.061], [5.957, 10.306, 23.482], [2.453, 5.055, 23.485], [4.589, 6.974, 19.399], [2.183, 8.649, 19.834], [7.705, 9.986, 21.664], [8.376, 7.705, 17.214], [7.936, 7.863, 19.2], [8.118, 4.886, 17.089], [5.948, 2.249, 23.434], [3.813, 10.783, 18.131], [2.451, 7.497, 23.423], [0.958, 6.642, 19.504], [5.952, 7.5, 23.425], [4.201, 6.205, 23.053], [7.645, 4.421, 18.986], [4.199, 4.732, 21.665], [9.45, 10.304, 23.485], [9.454, 2.247, 23.434], [2.574, 1.302, 16.63], [9.124, 6.192, 19.319], [5.552, 9.896, 18.18], [2.45, 2.245, 23.436], [0.802, 10.033, 19.21], [5.95, 5.059, 23.479], [3.958, 1.967, 19.375], [5.906, 8.548, 19.829], [7.898, 9.69, 13.932], [2.45, 3.615, 21.96], [0.702, 7.456, 21.47], [4.203, 7.458, 21.47], [2.455, 10.303, 23.48], [6.38, 6.179, 18.903], [9.455, 7.498, 23.427], [9.689, 8.749, 19.854], [7.583, 2.481, 18.018], [0.702, 2.205, 21.478], [2.475, 3.462, 19.866], [2.343, 7.586, 15.149], [9.45, 3.617, 21.959], [2.543, 8.564, 16.736], [4.2, 2.206, 21.478], [5.955, 8.869, 21.951], [10.152, 5.908, 15.231], [4.205, 0.952, 23.06], [4.207, 9.985, 21.667], [9.269, 3.454, 19.862], [7.809, 1.316, 19.528], [0.702, 4.732, 21.668], [0.574, 4.921, 18.306], [2.706, 2.183, 14.94], [0.236, 3.328, 14.471], [7.65, 9.948, 18.66], [8.932, 10.383, 16.423], [2.754, 0.922, 12.986], [5.983, 2.447, 16.099], [6.597, 6.309, 16.021], [2.764, 4.824, 16.846], [9.812, 0.968, 14.224], [4.377, 8.063, 17.698], [5.349, 9.313, 14.277], [0.426, 7.572, 13.587], [3.293, 10.064, 15.678]]}, "run_times": ["melt and quench of 2 cells with the learned potential PET-MAD, 64 runs (158 atoms): 1,939 to 5,186 s each on 4 vCPUs (AMD EPYC, Intel Xeon).", "r²SCAN relaxation, 123 runs (158 atoms): 122 to 1,612 s each on 16 vCPUs (AMD EPYC, Intel Xeon).", "HSE06 single point, 4 runs (158 atoms): 371 to 1,193 s each on 16 vCPUs (AMD EPYC, Intel Xeon)."]}